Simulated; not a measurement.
{"subject": "Diffusion of one Cr adatom at an A step (with a square microfacet) of Ti(0001)", "series": ["Adatoms at an A step (with a square microfacet) of Ti(0001), in which the adatom changes", "Cr adatoms at an A step (with a square microfacet) of metals' close-packed faces, in which the substrate's metal changes"], "substrate": "The cell has Ti₁₀₈ and one adatom, in 8.70 × 20.62 Å at 90°, and is 25.1 Å high. It was cut from the hcp crystal (a = 2.901 Å in PBEsol, and r²SCAN+rVV10's c/a of 1.580), with close-packed rows along x, and its lowest 54 atoms are held. The slab is the vicinal (1 0 -1 8) face, whose straight steps have no kinks and lie only four or five rows apart. In PBEsol the slab's moments of over 0.3 μB are of both signs. The clean slab was relaxed in each semilocal method, also from one random shake, which found nothing lower by over 0.02 eV. No other reconstruction was tried, whatever the real face does.", "method": {"PBEsol": "Plane-wave PAW in the DFT code, with a cutoff of 420 eV (the middle of a smooth one), 4 × 2 k-points shifted off Γ, Gaussian smearing of 0.15 eV extrapolated to zero, and a dipole correction. Spin is collinear, with a free moment. Each site and saddle is converged to 0.03 eV/Å on DFT's own forces, and each saddle's DFT curvature along its path is negative or nearly zero, unless a doubt says otherwise. Forces had an SCF tolerance of 1e-6 eV an atom, which is looser than the default. Each energy had the default, and the program's search for lower electronic states. In a magnetic slab that search keeps the order of the slab's moments.", "r²SCAN+rVV10": "Converged in the same way at its own lattice constant (+0.9%), with a cutoff of 510 eV. PBEsol's points didn't give its barriers, so it had a search of its own, from those paths.", "RPBE": "Converged in the same way at its own lattice constant (+2.3%), with a cutoff of 420 eV. PBEsol's points didn't give its barriers, so it had a search of its own, from those paths.", "search": "The learned potential PET-OMat-S v1.0.0, corrected to this case's 107 PBEsol points, proposed the structures. From 20 unlike places it found 7 sites and traced 7 paths between sites. Exchange with the surface's atoms isn't covered. Every energy here is DFT's, but which sites a saddle joins, and the stability of each point in other directions, rest on that corrected potential.", "left_out": "The energies have no zero-point or thermal part, and no spin–orbit coupling. The cell is neutral, and the surface has no defects but those named."}, "known_errors": ["Against 5 measured barriers along steps, r²SCAN+rVV10's median error is 35% (0.27 eV), and against 10 measured Ehrlich–Schwoebel barriers it is 0.15 eV (120% of their mean size), with 0.68 eV the worst. PBEsol's are 39% and 136%, and RPBE's 30% and 98%. Always guessing the median measured value would err by 18% and 0.05 eV (44%), so both miss our marks. It was noticed afterwards that one measured descent probably counts from a trap at the step's brink. Counted so, r²SCAN+rVV10's median error falls to 0.10 eV (85%), which still misses. Real steps have kinks, at which descent can be easier. On flat faces, mostly of metals, r²SCAN+rVV10's barriers have a median error of 26% against 87 measurements, which misses our mark of 20%.", "Against 26 measured adsorption energies of metal atoms, nearly all on metals, r²SCAN+rVV10's median error is 26% (0.53 eV; always guessing the measured median gives 15%), and it binds too strongly in 21. That misses our mark of 10%.", "A harder search from other starts, begun on another potential, was made for 7 random cases of this sort (1 slower one had not ended, and may do worse). It changed none of 27 barriers by over 0.03 eV, and 1 more had a value in only one of the searches. Rearranged structures are only met by chance, and it met one over 0.1 eV below the usual search's lowest in none of those cases.", "In 4 random cases at steps, one more layer with a finer k-mesh and more vacuum changed barriers by a mean of 0.02 eV (4% of their mean size) and at most 0.05 eV, and adsorption energies by a mean of 0.01 eV (1% or less of their mean size) and at most 0.01 eV. It changed one case's Ehrlich–Schwoebel barriers by more, from +0.09 to -0.06 eV by a hop, and from -0.07 to -0.16 by exchange. Wider terraces weren't tried. "], "meanings": "An adsorption energy is from the clean slab and the free atom, and is negative where the atom binds. The terrace's hop runs along the step, between the first and second rows behind the edge's own. A barrier for descending counts from the lowest site at the brink, or from the terrace's if the brink has none. An Ehrlich–Schwoebel barrier is the descent's saddle less that of the terrace's hop. In an exchange the adatom takes the place of an atom of the edge, and pushes it out to the step's foot. Exchange on the terrace and along the foot isn't covered, though on some (100) faces it is the terrace's easier move.", "doubts": ["Some of these results are doubtful; see the notes after them."], "energies_eV": {"barrier for hopping on the terrace": {"PBEsol": 0.099, "r²SCAN+rVV10": 0.022, "RPBE": 0.021}, "barrier for hopping along the step's foot": {"PBEsol": 0.343, "r²SCAN+rVV10": 0.225, "RPBE": 0.221}, "barrier for descending by a hop": {"r²SCAN+rVV10": 1.073}, "Ehrlich–Schwoebel barrier, by a hop": {"r²SCAN+rVV10": 1.061}, "barrier for descending by exchange": {"r²SCAN+rVV10": 0.489, "RPBE": 0.606}, "Ehrlich–Schwoebel barrier, by exchange": {"r²SCAN+rVV10": 0.476, "RPBE": 0.558}, "energy at the step's foot, from the terrace": {"PBEsol": -0.479, "r²SCAN+rVV10": -0.429, "RPBE": -0.394}, "adsorption energy at the step's foot": {"PBEsol": -3.83, "r²SCAN+rVV10": -3.332, "RPBE": -3.015}, "adsorption energy in the rearranged structure": {"PBEsol": -3.871}}, "not_found": ["PBEsol has no barrier for descending by a hop, as the paths that were tried lead down into a rearranged structure."], "agreement_between_methods": ["The barrier for hopping along the step's foot spans 0.122 eV among these 3 methods, or 46% of their mean size.", "The adsorption energy at the step's foot spans 0.815 eV among these 3 methods, or 24% of their mean size.", "Of descent by a hop and descent by exchange, descent by exchange is lower in r²SCAN+rVV10 and RPBE.", "They agree on the sign of each energy that more than one of them gives."], "sites_and_saddles_in_PBEsol": {"terrace site": {"nearest_neighbours_A": "1 Ti at 2.48, 1 Ti at 2.49, 1 Ti at 2.76", "distance_beyond_the_edge's_row_A": -5.33, "height_over_the_edge's_row_A": 2.0, "most_displaced_atom_of_the_slab": "Ti, by 0.22 Å", "adatom's_Hirshfeld_moment_muB_along_the_top_layer's": 3.53, "change_in_the_work_function_eV": -0.13, "atoms_around_the_adatom_A": "Cr 0.00 0.00 0.00; Ti -1.41 0.76 -1.89; Ti 1.43 0.76 -1.89; Ti 0.01 -1.68 -2.19; Ti 0.01 3.15 -1.09; Ti -2.89 -1.77 -2.16; Ti 2.91 -1.77 -2.16; Ti 0.01 0.41 -4.17"}, "saddle on the terrace": {"energy_over_the_terrace_site_eV": 0.099, "nearest_neighbours_A": "1 Ti at 2.34, 2 Ti at 2.75", "distance_beyond_the_edge's_row_A": -3.93, "height_over_the_edge's_row_A": 1.95, "most_displaced_atom_of_the_slab": "Ti, by 0.28 Å", "adatom's_Hirshfeld_moment_muB_along_the_top_layer's": -3.56, "change_in_the_work_function_eV": -0.13, "adatom's_rough_share_of_the_motion_along_the_path": 0.86, "atoms_around_the_adatom_A": "Cr 0.00 0.00 0.00; Ti 0.00 -0.53 -2.28; Ti -1.40 1.86 -1.46; Ti 1.40 1.86 -1.46; Ti -2.83 -0.65 -1.90; Ti 2.83 -0.65 -1.90; Ti 0.00 1.64 -3.86"}, "site at the step's foot": {"energy_over_the_terrace_site_eV": -0.479, "nearest_neighbours_A": "3 Ti at 2.30, 1 Ti at 2.32", "distance_beyond_the_edge's_row_A": 1.86, "height_over_the_edge's_row_A": -0.43, "most_displaced_atom_of_the_slab": "Ti, by 0.17 Å", "adatom's_Hirshfeld_moment_muB_along_the_top_layer's": -0.01, "change_in_the_work_function_eV": 0.05, "atoms_around_the_adatom_A": "Cr 0.00 0.00 0.00; Ti -1.42 -1.80 0.13; Ti 1.50 0.31 -1.72; Ti -1.49 0.32 -1.73; Ti 1.43 -1.82 0.12; Ti 0.01 2.70 -1.13; Ti 0.00 -2.03 -2.16; Ti 0.01 1.58 -3.71"}, "saddle along the step's foot": {"energy_over_the_terrace_site_eV": -0.137, "nearest_neighbours_A": "1 Ti at 2.38, 2 Ti at 2.67", "distance_beyond_the_edge's_row_A": 3.04, "height_over_the_edge's_row_A": -0.29, "most_displaced_atom_of_the_slab": "Ti, by 0.17 Å", "adatom's_Hirshfeld_moment_muB_along_the_top_layer's": -3.37, "change_in_the_work_function_eV": -0.01, "adatom's_rough_share_of_the_motion_along_the_path": 0.83, "atoms_around_the_adatom_A": "Cr 0.00 0.00 0.00; Ti 0.00 -0.82 -2.23; Ti -1.41 1.64 -1.56; Ti 1.42 1.64 -1.56; Ti 0.00 -2.90 -0.51; Ti -2.81 -0.85 -1.99; Ti 2.81 -0.85 -1.99; Ti -2.87 -3.04 -0.33; Ti 2.87 -3.04 -0.33"}, "rearranged structure": {"energy_over_the_terrace_site_eV": -0.521, "nearest_neighbours_A": "1 Ti at 2.15, 1 Ti at 2.28, 1 Ti at 2.29, 1 Ti at 2.55, 1 Ti at 2.56", "distance_beyond_the_edge's_row_A": -0.94, "height_over_the_edge's_row_A": 0.03, "most_displaced_atom_of_the_slab": "Ti, by 1.23 Å, with its neighbours 1 Cr at 2.15, 1 Ti at 2.35 Å", "adatom's_Hirshfeld_moment_muB_along_the_top_layer's": 0.01, "change_in_the_work_function_eV": 0.03, "atoms_around_the_adatom_A": "Cr 0.00 0.00 0.00; Ti 0.00 2.15 0.07; Ti -1.51 -1.71 -0.10; Ti 1.53 -1.70 -0.11; Ti 1.46 0.64 -1.99; Ti -1.46 0.63 -2.00; Ti -2.77 0.75 0.29; Ti 2.79 0.75 0.29; Ti 0.00 -1.77 -2.48; Ti 0.01 3.39 -1.93; Ti 0.01 -4.08 -0.92"}}, "clean_surface": {"work_function_eV": {"PBEsol": 4.03, "r²SCAN+rVV10": 3.87, "RPBE": 3.72}, "largest_Hirshfeld_moment_of_an_atom_muB": {"PBEsol": 0.54, "r²SCAN+rVV10": 1.8, "RPBE": 1.23}}, "free_atom": {"moment_muB": {"PBEsol": 6.0, "r²SCAN+rVV10": 6.0, "RPBE": 6.0}}, "notes_on_the_results": {"doubts": ["The search in r²SCAN+rVV10 ended with a site or path that DFT hadn't converged and that might change a barrier.", "In r²SCAN+rVV10 the routes are those of an earlier round of the search. The last round's corrected potential lost one of them, or put its site or top at a point that DFT hadn't converged, within 0.1 eV.", "The search met a structure in which the atom has gone beneath the surface, or displaced or reacted with its atoms, and which is 0.04 eV lower in PBEsol. So any barriers are those of a metastable adatom, and the barrier to that structure, which wasn't calculated, may be lower.", "In PBEsol a path between sites leads down into a rearranged structure, on the corrected potential. It wasn't counted as a hop, so the atom may well sink or react before it hops, and no rates are given.", "The separate search in r²SCAN+rVV10 gave a lower barrier for hopping along the step's foot. Its saddle isn't quite PBEsol's, so the difference may be a missed path's, and not the functional's.", "At the saddle on the terrace the curvature along the estimated path is +0.24 eV/Å² in r²SCAN+rVV10, so it may be a shallow dip beside a slightly higher saddle.", "For the saddle along the step's foot, the program warned in PBEsol that a lower magnetic order may exist.", "For the site at the step's foot, the program warned in r²SCAN+rVV10 that a lower magnetic order may exist.", "The methods give the adatom unlike spins at its lowest site, with 0.0 μB in PBEsol, 4.1 μB in r²SCAN+rVV10 and 3.7 μB in RPBE."]}, "run_times": ["r²SCAN+rVV10 relaxation of a bulk metal in the DFT code (2 atoms): 12 s on 8 vCPUs (AMD EPYC).", "r²SCAN+rVV10 relaxation of a clean slab (108 atoms): 258 s on one H100.", "PBEsol relaxation of a bulk metal in the DFT code (2 atoms): 9 s on 8 vCPUs (AMD EPYC).", "PBEsol relaxation of a clean slab (108 atoms): 36 s on one H100.", "PBEsol relaxation of a clean slab (108 atoms): 3,318 s on 16 vCPUs (Intel Xeon 6975P-C).", "search for sites and paths on the learned potential PET-OMat-S v1.0.0 (109 atoms): 378 s on 8 vCPUs (AMD EPYC).", "PBEsol single points that steer the search in the DFT code, 12 runs (109 atoms): 35 to 131 s each on one H100.", "search for sites and paths on the learned potential PET-OMat-S v1.0.0, corrected to the DFT points so far, 20 runs (109 atoms): 275 to 2,124 s each on 8 vCPUs (AMD EPYC, Intel Xeon).", "PBEsol points that settle a minimum, and its search for lower states, in the DFT code, 7 runs (109 atoms): 126 to 196 s each on one H100.", "PBEsol points that settle a saddle, and its search for lower states, in the DFT code, 8 runs (109 atoms): 87 to 690 s each on one H100.", "PBEsol single point of a clean slab, with the search for lower states, in the DFT code (108 atoms): 70 s on one H100.", "PBEsol states of a free atom in the DFT code (1 atoms): 10 s on 8 vCPUs (AMD EPYC).", "PBEsol single points for the adatom's vibrations in the DFT code, 4 runs (109 atoms): 62 to 88 s each on one H100.", "r²SCAN+rVV10 single point of a clean slab, with the search for lower states, in the DFT code (108 atoms): 68 s on one H100.", "r²SCAN+rVV10 states of a free atom in the DFT code (1 atoms): 31 s on 8 vCPUs (AMD EPYC).", "r²SCAN+rVV10 points that settle a minimum, and its search for lower states, in the DFT code, 14 runs (109 atoms): 94 to 375 s each on one H100.", "r²SCAN+rVV10 points that settle a saddle, and its search for lower states, in the DFT code, 24 runs (109 atoms): 78 to 688 s each on one H100.", "r²SCAN+rVV10 single points that steer the search in the DFT code, 18 runs (109 atoms): 40 to 137 s each on one H100.", "search for sites and paths on the learned potential PET-OMat-S v1.0.0, corrected to the DFT points so far, 4 runs (109 atoms): 362 to 1,105 s each on 16 vCPUs (AMD EPYC, Intel Xeon).", "RPBE relaxation of a bulk metal in the DFT code (2 atoms): 9 s on 8 vCPUs (AMD EPYC).", "RPBE relaxation of a clean slab, 2 runs (108 atoms): 24 to 63 s each on one H100.", "RPBE single point of a clean slab, with the search for lower states, in the DFT code (108 atoms): 40 s on one H100.", "RPBE states of a free atom in the DFT code (1 atoms): 10 s on 8 vCPUs (AMD EPYC).", "RPBE points that settle a minimum, and its search for lower states, in the DFT code, 7 runs (109 atoms): 83 to 191 s each on one H100.", "RPBE points that settle a saddle, and its search for lower states, in the DFT code, 12 runs (109 atoms): 76 to 492 s each on one H100.", "RPBE single points that steer the search in the DFT code, 9 runs (109 atoms): 44 to 94 s each on one H100."]}